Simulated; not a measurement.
{"formula": "Cs2BeGeO4", "space_group": "Fddd", "property": "refractive index and optical absorption", "method": {"name": "r²SCAN by independent particles, moved to HSE06's gap, without excitons, local fields, phonons or spin–orbit coupling", "program": "dft", "known_error": "In our tests on 54 crystals with direct gaps over 1.2 eV, it missed the refractive index measured below the gap by 3% on average, while Abbe numbers were about a quarter too high, and absorption near the edge was often only half the measured."}, "notes": ["The remaining notes are on the crystal's structure and ground state.", "The gap in r²SCAN is typically 20 to 30% too narrow, by our tests."], "values": {"refractive_index_at_long_wavelengths": 1.66, "electronic_permittivity": 2.74, "refractive_index_at_589_nm": 1.67, "refractive_index_at_589_nm_by_polarisation": {"along a": 1.7, "along b": 1.67, "along c": 1.66}, "birefringence_at_long_wavelengths": 0.042, "birefringence_at_589_nm": 0.043, "abbe_number": 53, "onset_of_direct_absorption_at_1_per_μm_eV": 6.04, "onset_above_band_gap_eV": 0.47, "onset_of_direct_absorption_at_10_per_μm_eV": 6.77, "direct_absorption_at_589_nm_per_μm": 0, "efficiency_of_an_ideal_solar_cell_0.5_μm_thick_by_direct_absorption_percent": 0.0}, "structure": {"origin_choice": 2, "cell": {"a": 4.661, "b": 12.067, "c": 21.943}, "sites": [["Cs", "16g", 0.125, 0.125, 0.4515], ["Be", "8a", 0.125, 0.125, 0.125], ["Ge", "8b", 0.125, 0.125, 0.625], ["O", "32h", 0.112, 0.2997, 0.3348]], "relaxed_in": "r²SCAN", "starting_structure": "a calculated one from the Alexandria database"}, "ground_state": {"method": "r²SCAN", "program": "dft", "energy_above_hull_meV_per_atom": 69, "magnetic_order": "none"}, "notes_on_the_results": {"notes": ["Every transition is moved up by 0.99 eV, which makes the least direct gap 5.57 eV, as in HSE06. That is also its band gap.", "The transition across r²SCAN's least direct gap, at Γ, is forbidden or nearly so: its Kane energy 2|p|²/m is under 0.01 eV. The first transition at that point whose mean Kane energy is 1 eV or more lies 0.45 eV higher.", "Direct absorption that is under 1 per μm, but can still matter in a thick piece, begins at the least direct gap of 5.57 eV.", "Some polarisation reaches 1 per μm at 6.00 eV, and at 6.42 eV all of them do, a spread of 0.42 eV. By axis, it is first reached at 6.42 eV along a, 6.00 eV along b and 6.05 eV along c.", "Up to 13 eV, the mean ε₂, smoothed by 0.1 eV, has peaks of 2.2 at 8.1 eV, 2.2 at 9.2 eV and 2.0 at 11.6 eV.", "The onsets share the error of HSE06's gap. In our tests on crystals other than halides to which it gave 4 to 6 eV, HSE06 missed 14 measured band gaps by 0.4 eV on average, nearly always too narrow, and 28 edges of absorption by as much, either way."]}, "run_times": {"this_property": ["HSE06 single point with band energies (16 atoms, 24 k-points, bands at 1 k-point): 6 s on 16 vCPUs (AMD EPYC).", "r²SCAN single point with independent-particle optics (16 atoms, 81 k-points, 119 bands, k·p interpolation between the k-points): 90 s on 4 vCPUs (Intel Xeon).", "r²SCAN single point with independent-particle optics (16 atoms, 81 k-points, 1 k-point for the optics, 36 empty bands): 23 s on 4 vCPUs (Intel Xeon).", "Together these used 9.1 vCPU-minutes."]}}